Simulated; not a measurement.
{"formula": "YCuSe2", "space_group": "P2/m", "property": "point defect", "of": {"defect": "Se vacancy", "site": ["Se", "2n", 0.2557, 0.5, 0.1711]}, "method": {"name": "HSE06 supercell at one k-point, with the atoms held where r²SCAN left them after a search in PBEsol, and corrected for its size", "program": "VASP 6.6.1, with our DFT code for the band gap and the permittivities, and pydefect 0.10.1 for the correction", "known_error": "Seven anion vacancies' levels were 0.5 eV from measured ones on average."}, "notes": ["Charges from +2 to −2 were calculated, in a supercell of 48 atoms whose images lie 9.5 Å apart. There, at one mean-value k-point, away from Γ, VASP relaxed twelve defect structures with PBEsol, and then, with r²SCAN, the best at each charge that the defect held. A relaxation stops, often at its first step in the second functional, once it is predicted to gain under 4 meV more in the first or 8 meV in the second, and that gain is counted. One that runs out of steps may have up to 50 meV left. The size correction (after Kumagai and Oba) uses a static permittivity of 11.6 to 17.1 by axis. Of two sites it is on the one that is lowest at a charge of +2, by 0.02 eV in PBEsol. Its other charges were started only there, and on another site its levels may differ.", "The remaining notes are on the crystal's structure and ground state.", "r²SCAN puts Cu's and Ag's filled d levels too high, so such a compound's gap is typically 0.6 to 1.1 eV too narrow, and can close."], "caution": "Some of these results are doubtful; see the notes after them.", "values": {"host_band_gap_eV": 1.61, "stable_charges": [2, 0], "further_charges_may_be_stable": true, "transition_levels": [{"charges": "+2/0", "above_valence_band_eV": 0.81, "below_conduction_band_eV": 0.8}]}, "structure": {"cell": {"a": 6.448, "b": 4.07, "c": 7.048, "beta": 91.22}, "sites": [["Y", "1a", 0, 0, 0], ["Y", "1f", 0, 0.5, 0.5], ["Cu", "2m", 0.3663, 0, 0.3397], ["Se", "2m", 0.2532, 0, 0.6718], ["Se", "2n", 0.2557, 0.5, 0.1711]], "relaxed_in": "r²SCAN", "starting_structure": "a calculated one from the Alexandria database"}, "ground_state": {"method": "r²SCAN", "program": "our DFT code", "energy_above_hull_meV_per_atom": 7, "magnetic_order": "none"}, "notes_on_the_results": {"notes": ["VASP then ran HSE06 on four of the defect's structures and on the perfect cell, with the atoms held. Those are the states that were stable in r²SCAN or might become so, and the hybrid hasn't tested any other charge. The valence-band top is the perfect cell's highest level, moved by r²SCAN's step from its k-point to the true top, and the gap of 1.6 eV is HSE06's by our DFT code.", "As the Fermi level rises through the gap, the defect's charge goes from +2 to 0. (+2/0) lies 0.81 eV above the valence-band top and 0.80 eV below the conduction-band bottom. It takes more than one electron at once, but there the charge +1 lies 0.07 eV higher, so near that a negative U isn't shown. No negative state was found to be stable in the gap (though the crossing (0/−1) lies only 0.18 eV inside the conduction band).", "Counting from the valence-band top, the study from r²SCAN's energies, in the same gap, has (+2/0) at 0.79 eV.", "At a charge of +2, its 2 nearest Cu (at first 2.45 Å away) move about 0.85 Å outwards, and its 3 nearest Y (at first 2.87 Å away) move about 0.25 Å outwards. At a charge of 0, its 2 nearest Cu (at first 2.45 Å away) move about 0.7 Å inwards, and its 3 nearest Y (at first 2.87 Å away) move about 0.05 Å outwards.", "Another form of this crystal is 4 meV per atom lower, so this one may be unstable to a distortion that this supercell can't hold."]}, "run_times": {"this_property": ["Our DFT code, r²SCAN single point (8 atoms, 48 k-points): 9 s on 4 vCPUs (Intel Xeon).", "Our DFT code, HSE06 single point with band energies (8 atoms, 105 k-points, bands at 3 k-points): 3.4 min on 16 vCPUs (Intel Xeon).", "Our DFT code, r²SCAN single point with band energies (8 atoms, 96 k-points, bands at 4 k-points): 24 s on 4 vCPUs (Intel Xeon).", "Our DFT code, r²SCAN DFPT Γ-point phonons, permittivity and Born charges with their ground state (8 atoms, 128 k-points, 432-point k-mesh for the density and further k-points of its own for the field's response): 4.1 min on 16 vCPUs (Intel Xeon).", "pydefect, finite-size charge corrections, 17 runs: 2 to 4 s each on 4 vCPUs, summing to 46 s.", "Its runs, timed or not, include those on the perfect crystal, and the semilocal search for the defect's structures."]}}